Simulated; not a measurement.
{"formula": "K2Be2Si6O15", "space_group": "Cmc2_1", "property": "large polarons", "method": {"name": "r²SCAN, by Fröhlich's model and Feynman's solution of it, from the band masses, the Born charges and the vibrations at Γ", "program": "dft", "known_error": "In our tests on six simple semiconductors and halides, the electrons' coupling lay within 20% of the value that follows from measurements in five (listed by Devreese, arXiv:cond-mat/0004497) and was half of it in CuCl (whose measured phonon we took from memory), and holes, edges of d or f bands and compounds of Pb, Bi or Po weren't tested."}, "notes": ["Masses are in electron masses, at the polar phonons' energy from each band edge, and α is the Fröhlich coupling. The model leaves out short-range forces, which can trap a carrier whatever its α.", "Here k is in the reciprocal vectors of the cell that is given.", "The remaining notes are on the crystal's structure and ground state.", "The gap in r²SCAN is typically 20 to 30% too narrow, by our tests."], "structure": {"cell": {"a": 7.474, "b": 15.52, "c": 11.454}, "sites": [["K", "4a", 0, 0.0966, 0], ["K", "4a", 0, 0.2423, 0.2774], ["Be", "8b", 0.1532, 0.382, 0.6431], ["Si", "4a", 0, 0.3511, 0.8813], ["Si", "4a", 0, 0.4526, 0.419], ["Si", "8b", 0.2065, 0.0558, 0.7256], ["Si", "8b", 0.2112, 0.2111, 0.5495], ["O", "4a", 0, 0.0746, 0.7657], ["O", "4a", 0, 0.2037, 0.5131], ["O", "4a", 0, 0.3567, 0.7421], ["O", "4a", 0, 0.4025, 0.5406], ["O", "4a", 0, 0.4452, 0.9406], ["O", "8b", 0.1777, 0.425, 0.3449], ["O", "8b", 0.18, 0.3012, 0.9259], ["O", "8b", 0.2276, 0.0378, 0.174], ["O", "8b", 0.2325, 0.2001, 0.1073], ["O", "8b", 0.2359, 0.3681, 0.1353]], "relaxed_in": "r²SCAN", "starting_structure": "a measured one from the Crystallography Open Database"}, "values": {"electron_frohlich_coupling": 2.78, "electron_polaron_binding_meV": 190, "electron_polaron_mass_m_e": 0.98, "hole_frohlich_coupling": 7.31, "hole_polaron_binding_meV": null, "hole_polaron_mass_m_e": null, "mean_longitudinal_polar_phonon_meV": 66}, "ground_state": {"method": "r²SCAN", "program": "dft", "energy_above_hull_meV_per_atom": 0, "magnetic_order": "none"}, "notes_on_the_results": {"notes": ["ε∞ is 2.34 and ε₀ is 5.23, and 1/ε∞ − 1/ε₀, as a mean over directions, is 0.236. The longitudinal polar modes that screen most lie between 12 and 151 meV. One mean stands for them only roughly.", "Electrons, at Γ: the conductivity mass is 0.55, and α uses ⟨√m⟩² = 0.54. Summed over the polar modes, α is 2.78, and with a mean phonon of 66 meV the length √(ħ/2mω) is 10.4 Å. The polaron is bound by 190 meV, and its mass is 0.98.", "Holes, at the zone-boundary point k = (0, 1, 0): the conductivity mass is 4.6, and α uses ⟨√m⟩² = 3.9. Summed over the polar modes, α is 7.31, and with a mean phonon of 67 meV the length √(ħ/2mω) is 3.8 Å. The polaron is bound by 577 meV, and its mass is 120. With the band's anisotropy, the coupling adds to the polaron's mass, to first order, as α = 8.94 would in a round band. By direction and band, the masses run from about 1.7 to 8.0 or more, so one mass stands for them only roughly. The polaron's binding and mass count as no value, since so strongly coupled a carrier may well trap itself and hop, which a large polaron's model doesn't describe.", "Each band within 0.12 eV of an edge is calculated out to 0.4 Å⁻¹ from it, and interpolated smoothly between the calculated directions. The conductivity mass is from the carriers' mean squared speed in those bands, by Boltzmann's weights. Their kT is set to two fifths of the phonons' energy, so that a parabolic band's current would be carried at that energy.", "For the coupling and the range of masses, a band is taken as a parabola in each direction, which understates α and the polaron's mass where it flattens further out. Where it doesn't reach the phonons' energy, the parabola is fitted where it comes nearest to that, and is rough. In the coupling, a split-off band counts by its Boltzmann factor at 300 K, or is left out if it's over 0.04 eV away and flat in some direction. A polaron's mass is the conductivity mass times the factor that Feynman's whole solution gives for the ellipsoid that best fits its band."]}, "run_times": {"this_property": ["r²SCAN DFPT Γ-point phonons, permittivity and Born charges with their ground state (50 atoms, 18 k-points, further k-points of its own for the field's response): 8.2 min on 16 vCPUs (Intel Xeon).", "r²SCAN single point with band energies, 2 runs (50 atoms, 18 k-points, bands at 56 k-points): 49 s to 1.9 min each on 16 vCPUs (Intel Xeon).", "Together these used 2.9 vCPU-hours."]}}